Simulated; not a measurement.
{"formula": "Fr4ZnP2", "space_group": "R-3m", "property": "spin–orbit splittings at the band edges", "method": {"name": "r²SCAN with spin–orbit coupling", "program": "dft", "known_error": "In our tests on 11 semiconductors with no atom heavier than tellurium, r²SCAN's split-off energies were typically 5% under the measured ones (in Carrier and Wei, arXiv:cond-mat/0403409), while its gaps are usually too narrow, and its spin splittings have had only one test against measurement (Sakano et al., arXiv:1205.3005)."}, "notes": ["The bands, and so the gap, were made self-consistent with spin–orbit coupling, with no atom moved.", "The crystal has an inversion, which with time reversal keeps every level twofold, so no band's spins are split.", "Coordinates of k are in the reciprocal axes of the conventional cell.", "The remaining notes are on the crystal's structure and ground state.", "Nearly all the compounds of Fr from which the hull is built are copies of like elements' compounds, so a missing competing phase is likelier than usual."], "caution": "The crystal's structure or ground state is in some doubt; see the notes after the results.", "values": {"r²SCAN_gap_without_the_coupling_eV": 0.73, "r²SCAN_gap_with_the_coupling_eV": 0.74, "valence_top_at": "zone-boundary point k = (0.5, 0, 0.5)", "conduction_bottom_at": "Γ", "valence_spin_splitting_meV": 0, "valence_spin_splitting_coefficient_α_eV_Å": 0, "conduction_spin_splitting_meV": 0, "conduction_spin_splitting_coefficient_α_eV_Å": 0}, "structure": {"cell": {"a": 6.212, "c": 27.488}, "sites": [["Fr", "6c", 0, 0, 0.2095], ["Fr", "6c", 0, 0, 0.3747], ["Zn", "3a", 0, 0, 0], ["P", "6c", 0, 0, 0.0799]], "relaxed_in": "r²SCAN+rVV10", "starting_structure": "a guess, made by putting other elements into another crystal's structure, with its cell estimated from like compounds, by learned potentials and a fit to DFT's volumes"}, "ground_state": {"method": "r²SCAN+rVV10", "program": "dft", "energy_above_hull_meV_per_atom": 0, "magnetic_order": "none"}, "notes_on_the_results": {"notes": ["Without the coupling, neither edge is a threefold level that lies clear of the other bands, so no split-off energy is given.", "The remaining notes are on the crystal's structure and ground state.", "At its size, the gap in r²SCAN+rVV10 is typically 20 to 40% too narrow, by our tests, and can be under half the real one."]}, "run_times": {"this_property": ["r²SCAN single point, 2 runs (7 atoms): 14 s (32 k-points) and 34 s (196 k-points) on 4 vCPUs (Intel Xeon).", "r²SCAN single point with band energies, 2 runs (7 atoms, 108 k-points): 29 s (bands at 9 k-points) and 47 s (bands at 49 k-points) on 4 vCPUs (Intel Xeon).", "r²SCAN+SOC single point with band energies (7 atoms, 49 k-points, with a search for the band edges over many further k-points): 2.1 min on 16 vCPUs (Intel Xeon).", "Together these used 42 vCPU-minutes."]}}